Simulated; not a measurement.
{"formula": "La2Ir3Si", "space_group": "R-3m", "property": "electric field gradients and quadrupole couplings", "method": {"name": "r²SCAN", "program": "dft", "known_error": "These runs use's own PAW data, which differ from the ground state's."}, "notes": ["The gradients are for atoms at rest. Vzz is the tensor's principal value of largest size. A coupling is the size of eQVzz/h, for the isotope's tabulated quadrupole moment Q (Stone, IAEA, INDC(NDS)-0833, 2021).", "Spin–orbit coupling is left out, which can move the gradients at and beside Ir. In our tests it moved some heavy elements' by next to nothing, and Bi's in Bi₂Se₃ by over half."], "caution": "Some of these results are doubtful; see the notes after them.", "values": {"sites": {"La": {"Vzz_1e21_V_per_m2": 9.44, "asymmetry": 0.0, "isotope": "139La", "quadrupole_coupling_size_MHz": 47.0, "highest_NQR_line_MHz": 10.1}, "Ir": {"Vzz_1e21_V_per_m2": 21.0, "asymmetry": 0.69, "Vzz_axis": "at 54° to its shortest bond (to Si)", "isotope": "191Ir", "quadrupole_coupling_size_MHz": 414, "highest_NQR_line_MHz": 223}, "Si": {"Vzz_1e21_V_per_m2": -0.34, "asymmetry": 0.0}}}, "structure": {"cell": {"a": 5.688, "c": 12.014}, "sites": [["La", "6c", 0, 0, 0.373], ["Ir", "9d", 0.5, 0, 0.5], ["Si", "3a", 0, 0, 0]], "relaxed_in": "r²SCAN", "starting_structure": "a calculated one from the Alexandria database"}, "ground_state": {"method": "r²SCAN", "program": "dft", "energy_above_hull_meV_per_atom": 109, "magnetic_order": "none"}, "notes_on_the_results": {"notes": ["By Löwdin's projections in the DFT code, Ir's d orbitals hold 8.05 electrons, and dxy + dx²−y² − (dxz + dyz)/2 − dz² is −0.10, with z along the axis of Vzz. These counts move charge from anions to cations, so they compare only between sites with like neighbours, and to about 0.03 electron. A positive imbalance makes Vzz more positive, but uneven p orbitals, which aren't counted, often outweigh it.", "The gradient at Ir is less sure than the known error says.", "At La and Si, a coarser mesh of k-points may change the gradient by up to a quarter, or by 0.04 × 10²¹ V/m² where it is small."]}, "run_times": {"this_property": ["r²SCAN single point with electric field gradients (6 atoms, 16×16×16 k-mesh): 2.5 min on 4 vCPUs (Intel Xeon).", "r²SCAN single point with electric field gradients on a coarser k-mesh as a check (6 atoms, 12×12×12 k-mesh): 18 s on 4 vCPUs (Intel Xeon).", "r²SCAN single point (6 atoms, 784 k-points): 22 s on 4 vCPUs (Intel Xeon).", "Together these used 13 vCPU-minutes."]}}